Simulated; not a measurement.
{"formula": "CaBiFe2O6", "space_group": "I4mm", "property": "plasma frequency and Fermi velocity", "method": {"name": "r²SCAN+U (U = 2.5 eV on Fe)", "program": "The DFT code and BoltzTraP2 26.3.1", "known_error": "In our tests on 28 metals, its plasma frequencies missed the measured ones by 13% in the median and were mostly too high, most of all in the magnets Fe and FeSn, at 1.7 and 2.6 times the measured."}, "notes": ["BoltzTraP2 interpolated the bands from 585 irreducible k-points. The sums over the Fermi surface are at 300 K, without spin–orbit coupling. The plasma frequency is Drude's, unscreened. All electrons are taken to have one mean free path λ, which isn't calculated. Correlations that make electrons heavier are left out.", "These figures depend on the U, and this method can leave a real Mott insulator metallic.", "These are the figures of the magnetic order that is given, and can change much with that order.", "The remaining notes are on the crystal's structure and ground state.", "r²SCAN+U can choose the wrong magnetic order, or give one to a crystal that really has none."], "caution": "Some of these results are doubtful; see the notes after them.", "structure": {"cell": {"a": 5.515, "c": 7.756}, "sites": [["Ca", "2a", 0, 0, 0], ["Bi", "2a", 0, 0, 0.4776], ["Fe", "4b", 0, 0.5, 0.2784], ["O", "4b", 0, 0.5, 0.0433], ["O", "8c", 0.2415, 0.2415, 0.3097]], "relaxed_in": "r²SCAN+U (U = 2.5 eV on Fe)", "starting_structure": "a calculated one from the Alexandria database"}, "values": {"plasma_frequency_eV": 1.89, "rms_fermi_velocity_1e5_m_per_s": 4.83, "resistivity_times_mean_free_path_1e-16_ohm_m2": 70.8, "lowest_plasma_frequency_eV": 0.57, "highest_plasma_frequency_eV": 3.18, "resistivity_times_mean_free_path_along_best_axis_1e-16_ohm_m2": 25.8, "resistivity_times_mean_free_path_along_worst_axis_1e-16_ohm_m2": 542}, "ground_state": {"method": "r²SCAN+U", "program": "dft", "energy_above_hull_meV_per_atom": 90, "magnetic_order": "antiferromagnetic"}, "notes_on_the_results": {"notes": ["The plasma frequency is 0.57 eV in the ab plane and 3.18 along c, with a root mean square of 1.89. On their own k-mesh, these sums have 0.069 states per eV and atom at the Fermi level.", "The resistivity times λ is 542 × 10⁻¹⁶ Ω m² in the ab plane and 25.8 along c, with a harmonic mean of 70.8.", "Its free electrons move almost only along one direction. Such a metal often opens a gap by a Peierls distortion, which needs a larger cell or less symmetry than the relaxation allows.", "The remaining notes are on the crystal's structure and ground state.", "Against the structure on which the magnetic orders were first compared, the lowest one's relaxation strains the crystal by up to 1.8%.", "The crystal comes out as a metal with its U, which suits insulators: a U favours moments, and an order of charges or orbitals that would open a gap can be missed."]}, "run_times": {"this_property": ["r²SCAN+U single point with band energies, 7 runs (20 atoms, 392 k-points, spin-polarised): from 40 s (bands at 40 k-points) to 3.3 min (bands at 320 k-points) on 16 vCPUs (Intel Xeon), summing to 14 min.", "BoltzTraP2, band interpolation and Boltzmann transport, 4 runs (20 atoms, 8 bands): from 3 s (40 irreducible k-points) to 4 s (585 irreducible k-points) on 4 vCPUs (Intel Xeon), summing to 13 s.", "Together these used 3.7 vCPU-hours."]}}